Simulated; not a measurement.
{"formula": "BaY2O4", "space_group": "Pnma", "property": "vacancy", "of": {"defect": "Y vacancy", "site": ["Y", "4c", 0.0735, 0.25, 0.3889], "charge": 0}, "method": {"name": "r²SCAN supercell, relaxed in a fixed cell", "program": "dft", "known_error": "In 25 pure metals the vacancy's energy was 0.3 eV from the measured one on average and up to 1.1 eV off, and five vacancies other than O's in compounds with a gap were 0.2 to 1.1 eV too low; no alloy or metallic compound was checked, and of magnetic compounds only two oxides, whose O vacancies were 0.3 and 0.9 eV too high."}, "notes": ["It is in a supercell of 84 atoms that repeats every 10.4 Å.", "In the compound the chemical potential of Y is at most its element's, and wherever it is lower, the vacancy costs less by as much.", "Only the neutral defect was calculated, though in a crystal with a gap a charged one may cost less.", "An element's sites are numbered in the order in which the structure lists them.", "The remaining notes are on the crystal's structure and ground state.", "The gap in r²SCAN is typically 20 to 30% too narrow, by our tests."], "caution": "Some of these results are doubtful; see the notes after them.", "values": {"formation_energy_with_its_atom_put_in_its_element_eV": 12.84, "the_same_with_no_atom_moved_eV": 14.96, "element_as": "hcp Y (space group P6_3/mmc, ferromagnetic in r²SCAN, unlike the real metal; the moments lower that metal by about 40 meV per Y atom)", "change_of_net_moment_muB": 1.0}, "structure": {"cell": {"a": 10.412, "b": 3.455, "c": 12.127}, "sites": [["Ba", "4c", 0.2468, 0.25, 0.1491], ["Y", "4c", 0.0735, 0.25, 0.3889], ["Y", "4c", 0.078, 0.25, 0.8911], ["O", "4c", 0.0709, 0.25, 0.5742], ["O", "4c", 0.2906, 0.25, 0.8405], ["O", "4c", 0.384, 0.25, 0.5183], ["O", "4c", 0.4813, 0.25, 0.283]], "relaxed_in": "r²SCAN", "starting_structure": "a calculated one from the Materials Project"}, "ground_state": {"method": "r²SCAN", "program": "dft", "energy_above_hull_meV_per_atom": 0, "magnetic_order": "none"}, "notes_on_the_results": {"notes": ["Of the sites that DFT relaxed, the cheapest is Y1.", "Relaxing moves the nearest atoms: 6 O by between 0.97 Å inwards and 0.44 Å outwards. That counts only the distance from the site, and the whole move is up to 1.54 Å. The distances that shorten by 0.4 Å or more, to under 3.6 Å, are 1 O–O from 2.90 to 1.36 Å, 1 O–Y from 4.12 to 3.08 Å, 1 Ba–O from 4.33 to 3.57 Å and 1 O–O from 3.46 to 2.73 Å. One further Ba atom moves by 0.7 Å.", "The crystal's gap in r²SCAN is 3.86 eV, and the vacancy leaves 1.0 empty states in it, about 0.5 eV above the valence band.", "Many real oxides, nitrides and halides trap a hole on one or two anions beside a cation's vacancy, and a functional without exact exchange tends to spread it. So such a vacancy's empty levels may lie much deeper in the gap, and nothing here shows that it is a shallow acceptor.", "A learned potential (PET-OMat) gave DFT its first guesses. It also pushed the atoms around this vacancy to look for other minima, and the lowest that it reached in that way led DFT to the form that counts. Such a search can miss a still lower one. Eight further starting structures for DFT had a new bond between two of the vacancy's anions. Those gave no clearly lower form. Also relaxed: Y1 from a starting structure with bonded anions, 0.50 eV higher (its largest move is O's 2.14 Å and its shortest new contact is O–O at 1.37 Å); Y1 from its first guess, 0.52 eV higher (its largest move is Ba's 0.58 Å); Y2 from a starting structure with bonded anions, 0.72 eV higher (its largest move is O's 1.94 Å and its shortest new contact is O–O at 1.36 Å); Y2 from its first guess, 0.79 eV higher; Y2 from a starting structure with bonded anions, 0.86 eV higher; Y2 from a starting structure with bonded anions, 1.00 eV higher; Y1 from a starting structure with bonded anions, 1.08 eV higher; Y2 from a starting structure with bonded anions, 1.28 eV higher.", "The remaining notes are on the crystal's structure and ground state.", "Learned potentials relaxed some other structures of this formula and put them higher, and DFT didn't calculate them, so one may still be lower."]}, "run_times": {"this_property": ["The learned potential PET-OMat, relaxations of a supercell with a vacancy (83 atoms, 2 defect positions): 61 s on 16 vCPUs (AMD EPYC).", "r²SCAN relaxation in a fixed cell, 27 runs (4 k-points): from 32 s (84 atoms, 7 steps) to 2.5 min (83 atoms, spin-polarised, 11 steps) on 16 vCPUs (AMD EPYC), summing to 34 min.", "r²SCAN single point, 31 runs: from 13 s (28 atoms, 81 k-points) to 4.0 min (83 atoms, 3×3×3 k-mesh, spin-polarised) on 16 vCPUs (AMD EPYC), summing to 25 min.", "r²SCAN single point (28 atoms, 12 k-points): 12 s on 4 vCPUs (AMD EPYC).", "Together these used 16 vCPU-hours.", "Its runs, timed or not, include those on the perfect crystal, but not any shared ones behind its element's energy."]}}